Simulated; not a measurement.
{"formula": "Fe2SnP", "space_group": "Pmmn", "property": "Mössbauer parameters", "of": {"nucleus": "119Sn"}, "method": {"name": "r²SCAN", "program": "dft", "known_error": "In our tests its isomer shifts missed 27 measured ones by 0.12 mm/s on average, and its splittings were typically a quarter off, and too large for tin(II)."}, "notes": ["The parameters are for atoms at rest. Velocities are for the γ ray of 23.87 keV. The splitting has the sign of eQVzz, for the excited level's tabulated quadrupole moment Q of −132 mb (Stone, IAEA, INDC(NDS)-0833, 2021).", "The hyperfine field rests on the calculated magnetic order, leaves out its orbital and dipolar parts, and isn't given as a value. At Sb in Pd₂MnSb it was 15% too large (Phys. Rev. C 13, OSTI 7362589).", "The isomer shift is against CaSnO₃ or SnO₂, from the density at the nucleus by a straight line that is fitted to the measured shifts of 27 sites. How well it ranks similar crystals hasn't been tested.", "Spin–orbit coupling is left out, which can move the gradients at and beside Sn. In our tests it moved some heavy elements' by next to nothing, and Bi's in Bi₂Se₃ by over half.", "The gradients are those of the magnetic state, whose order, uneven filling of the orbitals or slight distortion can give a site a gradient or an asymmetry that the structure's symmetry forbids.", "The remaining notes are on the crystal's structure and ground state.", "r²SCAN puts the magnetic metals Cr, Fe and Co too low in energy beside many of their compounds, so one that has been made can seem unstable, most of all where that element is among its competing phases. r²SCAN puts grey tin, the reference for Sn, about 0.1 eV per atom too far below white tin, the metal (against the real difference in Mehl et al., arXiv:2010.07168). So a metal's formation energy can be about 0.1 eV too high for each Sn atom, as our fit to measured intermetallics also finds, with a wide scatter. That changes its energy above the hull only where elemental Sn is a competing phase.", "r²SCAN can give a metal moments that are too large, or that the real one lacks, and can choose the wrong order."], "structure": {"origin_choice": 2, "cell": {"a": 3.362, "b": 5.613, "c": 6.331}, "sites": [["Fe", "4e", 0.25, 0.0081, 0.1849], ["Sn", "2a", 0.25, 0.25, 0.5634], ["P", "2b", 0.25, 0.75, 0.9183]], "relaxed_in": "r²SCAN", "starting_structure": "a guess, made by putting other elements into another crystal's structure, and relaxing or resizing it with learned potentials"}, "values": {"sites": {"Sn": {"isomer_shift_mm_per_s": 1.96, "quadrupole_splitting_mm_per_s": 0.96, "Vzz_1e21_V_per_m2": -11.5, "asymmetry": 0.23, "Vzz_axis": "along c", "contact_hyperfine_field_T": null}}}, "ground_state": {"method": "r²SCAN", "program": "dft", "energy_above_hull_meV_per_atom": 79, "magnetic_order": "antiferromagnetic"}, "notes_on_the_results": {"notes": ["At Sn the calculation gives a contact hyperfine field of zero.", "By Löwdin's projections, Sn's valence shell holds 1.53 s and 2.78 p electrons, of which the p orbital along the axis of Vzz holds 1.03 electrons, and the two across it 0.88 each on average. These counts move charge from anions to cations, so they compare only between sites with like neighbours, and to about 0.03 electron. In our tests an imbalance of under 0.2 electron followed the gradient poorly. In a few test crystals an s electron was worth about +3.6 mm/s of shift, and a p electron −0.4."]}, "run_times": {"this_property": ["r²SCAN single point with electric field gradients, 2 runs (16 atoms, spin-polarised): 29 s (378 k-points) and 49 s (792 k-points) on 16 vCPUs (AMD EPYC).", "r²SCAN single point (16 atoms, 378 k-points, spin-polarised): 39 s on 16 vCPUs (AMD EPYC).", "Together these used 31 vCPU-minutes."]}}